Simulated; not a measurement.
{"molecule": "SnF4(NCMe)", "what": "The cross section and rate for the ionisation of (acetonitrile)tetrafluorotin by electrons, with its polarisability, in the gas", "formula": "C2H3F4NSn", "ligands": {"NCMe": "acetonitrile"}, "about": "Each species is calculated as one molecule in vacuum, in its lowest form found. Molecules are chosen to fill series, and some have never been made.", "series": ["The ions of MF4(NCMe), in the gas", "The ions of SnF4L (L neutral), in the gas"], "method": {"structure": "The lowest form found of the neutral, a singlet, from starts that the learned potential OrbMol-v2 proposed. It was relaxed in ωB97X-D3(BJ), in PySCF.", "cross_section": "The binary-encounter-Bethe (BEB) model of Kim and Rudd (Phys. Rev. A 50, 3954), a formula with no fitted constant, on the binding and kinetic energies of Hartree–Fock orbitals from PySCF 2.15.1. Those are in def2-TZVP. The level with the largest share (65%) of the orbital that ωB97X-D3(BJ)'s ion lacks is moved to ωB97M-V's vertical ionisation energy, as is any that lies above that, and the others keep Hartree–Fock's energies, which are often too deep. The rates depend strongly on those levels, so they're rougher than the peak. It's the total over all the ions that a collision gives, but leaves out excitation followed by autoionisation. Orbitals of like energies are listed together. Atoms beyond Ne have that basis uncontracted, and SBKJC core potentials, after Huo and Kim (Chem. Phys. Lett. 319, 576). Ionisation from those cores is left out.", "on_G₀W₀'s_levels": "The same sum, on ωB97X-D3(BJ)'s orbitals in that basis, with their binding energies from PySCF's G₀W₀ (density-fitted, by analytic continuation), and with no level moved. Each estimates a band of the photoelectron spectrum, without spin–orbit coupling, though beyond about 20 eV a real band often breaks up into satellites. Levels that DFT puts deeper than 40 eV only keep DFT's energies, and are marked so. A level's make-up is Löwdin's, in the free atoms' orbitals.", "dipole_and_polarisability": "ωB97M-V without its VV10 term, in PySCF, with all electrons in x2c-TZVPPall and diffuse functions. The polarisability is the electronic part alone, from the dipole in small static fields."}, "checks_against_measurements": ["On 13 measured peak cross sections of main-group molecules (etchants, CO2 and halides of Si, Ga, Ge and Sn), BEB on Hartree–Fock's levels is off by a mean of 1.54 Å² (20.6%), and it misses the limits that were set beforehand (20% in values, 50% in their differences, and 85% of those with the right sign). Its mean signed error is -9.8%, and its largest is 3.71 Å². Its differences between related molecules are 38% off, and 10 of the 11 that are clearly not zero have the right sign. On those 13, BEB on G₀W₀'s levels is off by 22.7%, and misses the limits too. On 7 more (alcohols, oxides of nitrogen and C2H2), which are too few to judge, the two are off by 12.5% and 20.6%, or 16.1% and 19.5% with a rough value for SiMe4.", "The rates, and the cross sections away from the peak, aren't checked.", "On 240 measured photoelectron bands up to 20 eV, of 50 small closed-shell molecules with no metal (matched in order), G₀W₀ is off by a mean of 0.24 eV (1.6%) and at most 1.0 eV, which passes the limit of 3% that was set beforehand. On 58 measured first bands of closed shells, many with heavy atoms, G₀W₀ is off by a mean of 0.15 eV (1.3%) and at most 0.5 eV, which passes the limit of 3% that was set beforehand. Radicals' aren't checked.", "On 16 measured polarisabilities (of hydrides, halides, three metallocenes and OsO4), ωB97M-V is off by a mean of 0.31 Å³ (3.6%), which passes the limit of 6% that was set beforehand, as do its trends. It had no case like this one, so this counts as unchecked."], "doubts": ["Some of these results are doubtful; see the notes after them."], "vertical_ionisation_energy_eV": {"ωB97M-V": 13.42, "PBE0-D3(BJ)": 12.72, "r²SCAN-D4": 12.03, "B2GP-PLYP-D3(BJ)": 13.77}, "Hartree–Fock_orbitals_[binding_eV,kinetic_eV,electrons]": [[14.9, 41.7, 4], [16.1, 83.7, 6, "moved to the ionisation energy"], [16.7, 81.9, 8], [17.0, 79.1, 4], [17.9, 73.5, 4], [18.6, 27.7, 4], [18.9, 58.5, 2], [20.1, 48.0, 2], [21.5, 48.0, 2], [29.9, 38.5, 2], [35.8, 61.2, 2], [41.4, 105.2, 6], [42.0, 100.8, 2], [308.9, 435.8, 4], [425.9, 601.9, 2], [714.4, 1013.4, 8]], "BEB_cross_section_Å²": {"15 eV": 0.176, "20 eV": 1.75, "30 eV": 5.71, "50 eV": 9.87, "70 eV": 11.5, "100 eV": 12.1, "200 eV": 10.7, "500 eV": 6.89, "1000 eV": 4.33}, "its_peak": {"eV": 102, "Å²": 12.1}, "BEB_rate_coefficient_for_Maxwellian_electrons_m³_per_s": {"kT = 2 eV": {"value": 3.9e-17, "with_the_methods'_highest_and_lowest_ionisation_energies": [3.5e-17, 6.7e-17]}, "kT = 3 eV": {"value": 6.1e-16, "with_the_methods'_highest_and_lowest_ionisation_energies": [5.8e-16, 8.4e-16]}, "kT = 5 eV": {"value": 6.8e-15, "with_the_methods'_highest_and_lowest_ionisation_energies": [6.6e-15, 8.1e-15]}, "kT = 10 eV": {"value": 5.3e-14, "with_the_methods'_highest_and_lowest_ionisation_energies": [5.2e-14, 5.8e-14]}}, "on_G₀W₀'s_levels": {"G₀W₀_levels_[binding_eV,kinetic_eV,electrons,make-up]": [[14.0, 85.8, 6, "97% F 2p"], [14.3, 69.5, 4, "66% F 2p"], [14.6, 83.1, 8, "94% F 2p"], [15.0, 54.3, 4, "38% F 2p, 32% N 2p"], [15.9, 73.2, 4, "87% F 2p"], [16.9, 59.9, 2, "48% F 2p, 24% N 2p"], [17.7, 28.2, 4, "63% C 2p, 24% H 1s"], [18.5, 46.4, 2, "35% C 2p, 25% F 2p"], [19.5, 46.0, 2, "24% N 2p, 20% C 2p"], [26.7, 39.9, 2, "47% C 2s, 24% C 2p"], [30.9, 62.3, 2, "43% N 2s, 28% C 2s"], [35.3, 106.2, 6, "92% F 2s"], [36.0, 99.6, 2, "88% F 2s"], [282.7, 435.3, 4, "99% C 1s", "DFT's"], [394.4, 601.2, 2, "99% N 1s", "DFT's"], [672.7, 1012.9, 8, "100% F 1s", "DFT's"]], "BEB_cross_section_Å²": {"15 eV": 0.19, "20 eV": 2.49, "30 eV": 6.88, "50 eV": 11.4, "70 eV": 13.1, "100 eV": 13.6, "200 eV": 11.9, "500 eV": 7.61, "1000 eV": 4.77}, "its_peak": {"eV": 99, "Å²": 13.6}, "BEB_rate_coefficient_for_Maxwellian_electrons_m³_per_s": {"kT = 2 eV": 5.3e-17, "kT = 3 eV": 8.3e-16, "kT = 5 eV": 8.8e-15, "kT = 10 eV": 6.5e-14}, "agreement": "Its first level, at 13.92 eV, is 4% above ωB97M-V's vertical ionisation energy without its spin–orbit shift. Its peak is 13% above that on Hartree–Fock's levels, and its rate at kT = 3 eV is 35% above theirs."}, "in_ωB97M-V": {"dipole_moment_D": 9.74, "mean_polarisability_Å³": 9.46}, "atoms_in_ωB97X-D3(BJ)_Å": "Sn 0.000 0.000 0.000; F -1.219 -1.247 -0.746; F -0.157 1.369 -1.307; F 1.855 -0.355 -0.184; F -0.567 0.986 1.518; C 0.458 -3.558 3.339; C 0.311 -2.497 2.354; N 0.197 -1.665 1.581; H 0.059 -3.219 4.296; H 1.515 -3.803 3.447; H -0.091 -4.438 3.003", "notes_on_the_results": {"doubts": ["ωB97M-V probably spreads the hole over the fluorines too widely. For 112 smaller fluorides where r²SCAN is similarly low, its vertical ionisation energy was a median 0.31 eV (2%) below CCSD(T)'s, and mostly 0.1 to 0.5 eV.", "In B2GP-PLYP-D3(BJ), SnF4(NCMe)⁺ at the neutral's structure slid away from the electronic state that it started in."]}, "run_times": ["ωB97X-D3(BJ) relaxations of a neutral species, with its vibrations, and its single points in four functionals and with spin–orbit coupling, and its ions at that structure, its Hartree–Fock orbitals and its dipole in small fields, in PySCF (11 atoms): 1,135 s on 8 vCPUs (Intel Xeon).", "ωB97X-D3(BJ) single points of a neutral and its cation, with the neutral's Hartree–Fock orbitals and G0W0 levels, in PySCF (11 atoms): 93 s on 8 vCPUs (Intel Xeon)."]}